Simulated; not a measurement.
{"property": "core-level binding energies and their shifts (XPS)", "surface": "bare Ge(100), with buckled dimers (p(2×2))", "species": "HNMe2 (dimethylamine), adsorbed whole. Its N is bonded to 1 Ge of the surface.", "structure_from": "r²SCAN+rVV10 in our DFT code relaxed it, after a search with a learned potential. It's the lowest structure found in which the adsorbate stays whole, and its reactions, which may lead lower, weren't searched for. In that functional it lies at -1.63 eV from the clean slab and the free adsorbate.", "series": ["Core levels after adsorption of ammonia and the methylamines on bare Ge(100), with buckled dimers (p(2×2)), changing the number of methyl groups", "Core levels after adsorption of the secondary amines on bare Ge(100), with buckled dimers (p(2×2)), changing the alkyl groups", "Core levels after adsorption of HNMe2 on the bare (100) faces of group IV, changing the crystal", "Core levels after adsorption of HNMe2 on Ge(100), changing how the surface is ended"], "slab": "The slab was cut from the bulk crystal, with 7 atomic layers and an H-capped back. The lowest 2 layers and their H are held. Here its cell has 56 Ge, 23 H, 2 C and N in all, on 1.28 nm², which makes 0.78 of the added species per nm². The p(2×2) buckling stands in for the real face's closely related c(4×2).", "definition": "A binding energy is the energy that takes one electron out of that atom's core shell, with the other electrons relaxed and the nuclei held, as in the main line of an X-ray photoelectron spectrum (XPS). It counts from the clean face's vacuum level, with the substrate's own lines held where they are on the clean face, as spectra are aligned in practice. A measured spectrum counts from the sample's Fermi level, and so lies several eV lower, so it's the distances between the lines here, the substrate's included, that compare with one. A shift is this line less the other, so that a positive one is a higher binding energy. Its initial-state part is the change in the depth of the shell's Kohn–Sham level without a hole, and its final-state part is the rest, which is negative where the hole is better screened. Satellites, multiplets and vibrations are left out.", "method": "Plane-wave PAW DFT in VASP 6.6.1, in r²SCAN, HSE06 and PBEsol, all on that one structure, with a cutoff of 450 eV, real-space projectors, Gaussian smearing of 0.05 eV, a shifted 2×2 mesh, and the Coulomb kernel cut off across the vacuum. The PAW files are Ge_d, H, C and N_GW. Each energy is the difference of two self-consistent total energies, with and without the hole (ΔSCF). The hole is spherical and has no spin, and the rest of the core is frozen. The runs have no spin. The electron leaves the slab. Our own classical correction turns the thin slab, with a hole in every cell, into a thick solid with one hole. It treats the hole as a charge in a layered dielectric (after Komsa and Pasquarello, Phys. Rev. Lett. 110, 095505, 2013), whose permittivity is the slab's own answer to a field in r²SCAN. With a hole the bands' fillings are held, with few or no empty bands, so VASP's warnings of too few bands and of their order are expected. The energy is minimised until a step gains under 3 meV, or for at most 16 steps (twice, if those still gain over 30), in PBEsol from the ground state's orbitals, and then in each other functional from the last one's. That aims at the state which grows out of the ground state, though where the hole pulls an empty level down, electrons can drift into it. Ge's 3d shell is in the valence, so a hole in its 3p shell stands in for one in 3d. HSE06 took one point of that mesh, plus r²SCAN's change from there to the whole mesh. Charges are Bader's, from critic2, and count the hole's own. They're only a rough guide to a shift, since a hole makes its atom's basin swell, and the border between two atoms of one element moves easily. So a species' gain of Bader electrons overstates what the hole draws from the slab, most of all where its atom is bonded to the surface. A bond here is a distance within about 0.4 Å of the sum of two covalent radii.", "scale": "The calculation gives only differences, so each functional is made to match one measured line of each element, which no shift depends on: N 1s at 405.52 eV in NH3 gas (as given by Jana and Herbert, 2023); C 1s at 290.84 eV in CH4 gas (as given by Wang and Chong, 2025); Ge 3d5/2 at 36.85 eV in GeH4 gas (our estimate from the unresolved doublet's 36.9 eV in Perry and Jolly, 1973, on a later calibration).", "known_errors": "Our lab check was on bare and ended faces of Si, Ge, diamond and SiC, small organic molecules on Si and Ge, and bare III–V faces. r²SCAN missed 31 measured shifts between two lines of one element in one sample by 0.12 eV on average, or 25% of their mean size (HSE06 by 0.12 eV and PBEsol by 0.14 eV), and by 0.6 at most, and had the right sign in 24 of the 25 of 0.2 eV or more. It missed 6 distances between lines of unlike elements by 0.17 eV on average, or 0.06% (HSE06 by 0.16 eV and PBEsol by 0.24 eV), and by 0.3 at most. In a change of those from one species or surface to another it missed by 0.23 eV, or 25% of the changes' mean size. That met our own marks. On the molecules by which we chose the PAW files, r²SCAN's shifts differed on average from those of all-electron PySCF, whose whole core relaxes, by 0.04 eV for N (1%; 8 molecules; 0.02 eV in the final-state part alone), 0.05 eV for C (1%; 10 molecules; 0.03 eV in the final-state part alone) and 0.04 eV for Ge (1%; 5 molecules; 0.10 eV in the final-state part alone). In tests on a few insulators and semiconductors, a line moved by 0.03 eV on average and 0.16 at most with the holes twice as far apart, at the same coverage (21 holes, in PBEsol); by 0.03 eV on average and 0.10 at most with a thicker slab (9 holes, in PBEsol); by 0.01 eV on average and 0.08 at most with a finer k-mesh (15 holes, in PBEsol); by 0.03 eV on average and 0.13 at most with a cutoff of 600 eV and exact projectors (9 holes, in r²SCAN). No shift of a surface species from a free molecule was checked against measurements, and such a one also has the error of the face's vacuum level. The lines are for this coverage, and include the field of the species in the other cells. In three PBEsol tests outside metals, a quarter of the coverage moved a line by 0.14 to 0.37 eV, or 14 to 27% of the species' change to the vacuum level. A line also depends on its structure: bonds 0.02 Å shorter moved one molecule's Hf 4f by 0.22 eV.", "substrate": {"about": "Its own lines are of a hole on one atom near the clean slab's middle, which is only 4 Å under its outermost atoms, moved by their initial-state shifts to the mean of that element's atoms there.", "binding_energy_eV": {"Ge 3d5/2": {"r²SCAN": 33.8, "HSE06": 33.82, "PBEsol": 33.82}}, "standard_deviation_of_those_atoms'_levels_in_r²SCAN_eV": {"Ge": 0.07}, "electronic_permittivity_in_the_slab's_middle_in_r²SCAN": 15.1, "change_of_the_vacuum_level_from_the_clean_face's_in_r²SCAN_eV": -0.84}, "lines": [{"line": "N 1s", "atom": "N1", "which_is": "N in HNMe2, bonded to H and 2 C, and to Ge of the surface", "atoms_like_it_with_itself": 1, "bond_lengths_ang": {"H": [1.02], "C": [1.48, 1.48], "surface Ge": [2.09]}, "height_over_the_clean_face's_outermost_heavy_atom_ang": 1.3, "binding_energy_eV": {"r²SCAN": 405.68, "HSE06": 405.71, "PBEsol": 405.66}, "shifts": [{"from": "free HNMe2's N bonded to H and 2 C", "eV": {"r²SCAN": 0.82, "HSE06": 0.83, "PBEsol": 0.7}, "initial-state_part_in_r²SCAN_eV": 3.53, "final-state_part_in_r²SCAN_eV": -2.71}], "in_r²SCAN": {"bader_charge_without_and_with_the_hole_e": [-1.18, -1.24], "species'_gain_of_bader_electrons_with_the_hole": 0.3, "correction_for_the_hole's_images_already_included_eV": 2.47}}, {"line": "C 1s", "atom": "C2", "which_is": "C in HNMe2, bonded to 3 H and N", "atoms_like_it_with_itself": 2, "bond_lengths_ang": {"H": [1.09, 1.09, 1.09], "N": [1.48]}, "height_over_the_clean_face's_outermost_heavy_atom_ang": 1.2, "binding_energy_eV": {"r²SCAN": 291.13, "HSE06": 291.12, "PBEsol": 291.0}, "shifts": [{"from": "free HNMe2's C bonded to 3 H and N", "eV": {"r²SCAN": -0.28, "HSE06": -0.3, "PBEsol": -0.41}, "initial-state_part_in_r²SCAN_eV": 1.83, "final-state_part_in_r²SCAN_eV": -2.11}], "in_r²SCAN": {"bader_charge_without_and_with_the_hole_e": [0.24, -0.79], "species'_gain_of_bader_electrons_with_the_hole": 0.21, "correction_for_the_hole's_images_already_included_eV": 2.5}}, {"line": "Ge 3d5/2", "atom": "Ge3", "which_is": "surface Ge bonded to 3 Ge, and to N of the species", "atoms_like_it_with_itself": 1, "bond_lengths_ang": {"Ge": [2.47, 2.47, 2.57], "species N": [2.09]}, "height_over_the_clean_face's_outermost_heavy_atom_ang": -0.6, "binding_energy_eV": {"r²SCAN": 34.16, "HSE06": 34.22, "PBEsol": 34.15}, "shifts": [{"from": "the substrate's own line", "eV": {"r²SCAN": 0.36, "HSE06": 0.4, "PBEsol": 0.33}, "initial-state_part_in_r²SCAN_eV": 0.21, "final-state_part_in_r²SCAN_eV": 0.15}], "in_r²SCAN": {"bader_charge_without_and_with_the_hole_e": [0.26, 0.06], "correction_for_the_hole's_images_already_included_eV": 2.21}}], "agreement_of_the_functionals": {"shifts_whose_sign_they_agree_on": 3, "shifts_whose_sign_they_disagree_on": 0, "their_mean_span": "0.11 eV, or 23% of the shifts' mean size"}, "clean_face's_top_atoms'_binding_energies_in_r²SCAN_eV": ["Ge bonded to 3 Ge, 0.0 Å deep: 33.29", "Ge bonded to 4 Ge, 1.6 Å deep: 33.65", "Ge bonded to 3 Ge, 0.8 Å deep: 33.86"], "structure": {"about": "In Å, with z along the outward normal. The atoms with lines are numbered, and the rest of the species and the slab's nearest atoms follow.", "cell_ang": [[11.313, 0.0, 0.0], [0.0, 11.313, 0.0], [0.0, 0.0, 23.0]], "atoms": ["N1 0.00 0.00 0.00", "C2 -1.02 1.07 -0.07", "Ge3 0.75 -0.45 -1.90", "C 1.05 0.31 0.99", "H -1.80 0.77 -0.77", "H -1.46 1.25 0.92", "H -0.55 1.98 -0.43", "H -0.46 -0.87 0.26", "H 1.76 -0.52 1.03", "H 0.61 0.48 1.97", "H 1.58 1.21 0.67", "Ge -1.28 -1.37 -2.96", "Ge 1.68 1.62 -2.89", "Ge 2.51 -2.23 -1.30", "Ge 3.39 2.61 -1.32", "Ge -3.21 3.52 -1.31", "Ge -2.25 -3.03 -1.33", "Ge -4.12 1.77 -2.90", "Ge 2.92 0.22 -4.49", "Ge 0.10 -2.63 -4.53", "Ge -1.47 4.42 -2.89"]}, "run_times": ["the ground state of a slab in VASP, in PBEsol and then r²SCAN, with its answer to a field (82 atoms): 1,532 s on 16 vCPUs (AMD EPYC).", "the ground state of a slab in VASP, in PBEsol and then r²SCAN and then HSE06 (82 atoms): 3,032 s on 16 vCPUs (AMD EPYC).", "a core hole of a slab in VASP, in PBEsol and then r²SCAN, 3 runs (82 atoms): 476 to 643 s each on 16 vCPUs (AMD EPYC, Intel Xeon).", "a core hole of a slab in VASP, in PBEsol and then r²SCAN and then HSE06, 3 runs (82 atoms): 1,543 to 1,743 s each on 16 vCPUs (AMD EPYC, Intel Xeon)."]}